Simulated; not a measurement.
{"formula": "Ag6InGa5", "space_group": "C2/m", "property": "relaxed structure and formation energy", "method": {"name": "r²SCAN", "program": "dft", "known_error": "On alloys and other crystals with few anions or none in our tests, it missed measured formation enthalpies by 0.05 eV per atom and volumes by 1.5% on average. Its competing phases and elements may have used any of our builds. Put on one zero, their energies agreed within 0.13 meV per atom in nine of ten, but about one magnetic run in fifty ended in another state."}, "notes": ["A learned potential took the relaxation's first steps, and DFT finished it. No distortion of lower symmetry was looked for, except any that an order of spins or orbitals brings, so the crystal may be unstable against one.", "The hull is built from a list of measured and predicted phases of these elements, in the same method. Most of those were relaxed by a learned potential and then loosely by DFT, which in a few left the potential's cell as it was.", "In our tests the cohesive energies of 22 transition metals missed by 0.4 eV per atom on average, and a compound carries its elements' errors in proportion.", "The states at the Fermi level are averaged over about 0.1 eV.", "A label such as Ag1 counts that element's sites, in the structure's order.", "The formation energy is relative to fcc Ag, tetragonal In and α-Ga.", "Our list of phases has no other structure of this formula, so none was compared."], "structure": {"cell": {"a": 4.955, "b": 9.519, "c": 9.134, "beta": 98.88}, "sites": [["Ag", "4i", 0.2528, 0, 0.7425], ["Ag", "8j", 0.2447, 0.3303, 0.7446], ["In", "2a", 0, 0, 0], ["Ga", "2d", 0, 0.5, 0.5], ["Ga", "4g", 0, 0.3289, 0], ["Ga", "4h", 0, 0.1658, 0.5]], "relaxed_in": "r²SCAN", "before_relaxation": {"source": "a calculated one from the Alexandria database", "space_group": "C2/m", "cell": {"a": 5.571, "b": 8.819, "c": 9.276, "beta": 103.73}, "sites": [["Ag", "4i", 0.2584, 0, 0.7459], ["Ag", "8j", 0.2456, 0.3301, 0.7431], ["In", "2a", 0, 0, 0], ["Ga", "2d", 0, 0.5, 0.5], ["Ga", "4g", 0, 0.3358, 0], ["Ga", "4h", 0, 0.1643, 0.5]]}}, "values": {"formation_energy_eV_per_atom": 0.047, "energy_above_hull_meV_per_atom": 70, "cohesive_energy_eV_per_atom": 2.77, "band_gap_eV": 0.0, "states_at_fermi_level_per_eV_per_atom": 0.31, "unenhanced_sommerfeld_coefficient_mJ_per_K2_per_mol_of_atoms": 0.74, "density_g_per_cm3": 8.67, "volume_Å3_per_atom": 17.74, "magnetic_order": "none", "dimensions_of_bonding": 3, "is_polar": false, "nearest_neighbours_Å": {"Ag–Ga": 2.69, "Ag–In": 2.83}, "neighbours": {"Ag1": "5 Ga (1 at 2.69, 2 at 2.85 and 2 at 2.97 Å), 1 In at 2.83 Å and 6 Ag (2 at 2.92, 2 at 2.99 and 2 at 3.14 Å) [cuboctahedron]", "Ag2": "5 Ga at 2.73 to 2.90 Å, 6 Ag at 2.91 to 3.23 Å and 1 In at 2.96 Å [cuboctahedron]", "In": "6 Ag (2 at 2.83 and 4 at 2.96 Å) and 6 Ga (4 at 2.97 and 2 at 3.13 Å) [cuboctahedron]", "Ga1": "6 Ag (2 at 2.69 and 4 at 2.87 Å) and 6 Ga (4 at 2.94 and 2 at 3.18 Å) [cuboctahedron]", "Ga2": "6 Ag (2 at 2.79, 2 at 2.90 and 2 at 2.97 Å), 3 Ga (2 at 2.90 and 1 at 3.26 Å) and 3 In (2 at 2.97 and 1 at 3.13 Å) [cuboctahedron]", "Ga3": "6 Ag (2 at 2.73, 2 at 2.84 and 2 at 2.85 Å) and 6 Ga at 2.94 to 3.18 Å [cuboctahedron]"}, "lowest_mixture_of_other_formulas": [{"formula": "Ag3Ga", "space_group": "R3", "share_of_atoms": 0.333, "formation_energy_eV_per_atom": -0.014, "structure_is_by_analogy": true}, {"formula": "Ag3In", "space_group": "Pmmn", "share_of_atoms": 0.333, "formation_energy_eV_per_atom": -0.054, "structure_is_by_analogy": true}, {"formula": "Ga", "share_of_atoms": 0.333}], "energy_above_that_mixture_meV_per_atom": 70}, "notes_on_the_results": {"notes": ["No lower state came from starting with parallel spins."]}, "run_times": {"relaxation_and_ground_state": ["The learned potential PET-MAD, first guess at the structure, which DFT may not use (12 atoms): 17 s on 4 vCPUs (AMD EPYC).", "r²SCAN single point, 2 runs (12 atoms): 16 s (42 k-points, spin-polarised) and 17 s (160 k-points, light settings) on 4 vCPUs (AMD EPYC).", "r²SCAN single point, 3 runs (12 atoms): from 11 s (160 k-points, spin-polarised, light settings) to 14 s (500 k-points) on 16 vCPUs (AMD EPYC), summing to 37 s.", "r²SCAN relaxation, 2 runs (12 atoms): 16 s (196 k-points, 6 steps) and 65 s (500 k-points, 10 steps) on 16 vCPUs (AMD EPYC).", "r²SCAN single point with band energies (12 atoms, 245 k-points, bands at 329 k-points): 30 s on 16 vCPUs (AMD EPYC).", "Together these used 43 vCPU-minutes."]}}